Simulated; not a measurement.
{"formula": "C13H18N2OS", "space_group": "Cc", "property": "Bader charges", "method": {"name": "r²SCAN+rVV10, with Bader's analysis of the density", "program": "our DFT code", "known_error": "In our tests on over 100 crystals, our DFT code's and VASP's mean charges of an element differed by 0.01 e in the median, and by about 0.3 e at most, in perchlorates, where our DFT code's match a calculation with all the electrons."}, "notes": ["Sites are numbered by element in the order of the structure's list, and are given only where an element's atoms differ by 0.05 e or more.", "A Bader charge is not an oxidation state: in a salt it's usually smaller, and in an alloy it also counts how the atoms share the space.", "Our own script averages the atoms' charges, and gives any maximum of the density on a bond between two like atoms of a non-metal or metalloid to those atoms.", "The remaining notes are on the crystal's structure and ground state.", "In a crystal of molecules, the gap in r²SCAN+rVV10 was typically 35 to 45% narrower than by G₀W₀ in our tests."], "values": {"mean_charges_e": {"C": 0.21, "H": 0.06, "O": -1.16, "N": -1.28, "S": -0.12}, "charges_of_unlike_sites_e": {"C1": 0.39, "C2": 0.02, "C3": -0.04, "C4": -0.02, "C5": 0.35, "C6": -0.03, "C7": 0.02, "C8": -0.03, "C9": 0.5, "C10": 0.34, "C11": 0.81, "C12": 0.46, "C13": 0.02, "H1": 0.0, "H2": 0.07, "H3": 0.05, "H4": 0.02, "H5": 0.0, "H6": 0.08, "H7": 0.02, "H8": 0.06, "H9": 0.02, "H10": 0.04, "H11": 0.06, "H12": 0.46, "H13": 0.04, "H14": -0.01, "H15": 0.04, "H16": -0.01, "H17": 0.05, "H18": 0.07, "N1": -1.25, "N2": -1.32}, "mean_basin_volumes_Å3": {"C": 9.2, "H": 6.4, "O": 14.9, "N": 12.3, "S": 28.1}}, "structure": {"cell": {"a": 10.325, "b": 14.344, "c": 8.88, "beta": 111.81}, "sites": [["C", "4a", 0, 0.0125, 0], ["C", "4a", 0.0083, 0.3075, 0.4409], ["C", "4a", 0.0234, 0.1075, 0.9846], ["C", "4a", 0.0859, 0.0347, 0.6376], ["C", "4a", 0.0933, 0.3092, 0.7463], ["C", "4a", 0.128, 0.1541, 0.1066], ["C", "4a", 0.1377, 0.3628, 0.4521], ["C", "4a", 0.1902, 0.0117, 0.2617], ["C", "4a", 0.2106, 0.1069, 0.2472], ["C", "4a", 0.2561, 0.3449, 0.614], ["C", "4a", 0.2953, 0.4089, 0.8883], ["C", "4a", 0.3943, 0.1117, 0.5051], ["C", "4a", 0.4706, 0.1733, 0.0884], ["H", "4a", 0.0285, 0.2326, 0.4344], ["H", "4a", 0.0675, 0.3277, 0.8504], ["H", "4a", 0.0699, 0.1084, 0.6487], ["H", "4a", 0.1148, 0.4376, 0.4405], ["H", "4a", 0.1225, 0.2351, 0.758], ["H", "4a", 0.1481, 0.2275, 0.0952], ["H", "4a", 0.1741, 0.343, 0.3553], ["H", "4a", 0.2526, 0.027, 0.8688], ["H", "4a", 0.2851, 0.2708, 0.6205], ["H", "4a", 0.3322, 0.0805, 0.5687], ["H", "4a", 0.3481, 0.3852, 0.6251], ["H", "4a", 0.372, 0.4957, 0.7604], ["H", "4a", 0.3837, 0.217, 0.0871], ["H", "4a", 0.4203, 0.175, 0.8297], ["H", "4a", 0.4569, 0.0578, 0.4768], ["H", "4a", 0.438, 0.1004, 0.0875], ["H", "4a", 0.4643, 0.1643, 0.5812], ["H", "4a", 0.4579, 0.3551, 0.377], ["O", "4a", 0.3078, 0.1591, 0.3624], ["N", "4a", 0.2144, 0.3637, 0.7522], ["N", "4a", 0.3947, 0.4662, 0.8729], ["S", "4a", 0.2704, 0.3966, 0.0658]], "relaxed_in": "r²SCAN+rVV10", "starting_structure": "a measured one from the Crystallography Open Database"}, "ground_state": {"method": "r²SCAN+rVV10", "program": "our DFT code", "energy_above_hull_meV_per_atom": 157, "magnetic_order": "none"}, "run_times": {"this_property": ["Our DFT code, r²SCAN+rVV10 single point with Bader charges (70 atoms, 84 k-points): 49 s on 16 vCPUs (AMD EPYC)."]}}